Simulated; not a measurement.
{"formula": "Am6MoO12", "space_group": "R-3", "property": "band gap", "method": {"name": "HSE06, without phonons or spin–orbit coupling", "program": "our DFT code", "known_error": "We have no test on such magnets, and in our tests on four magnetic dioxides of actinides HSE06 missed the measured gap by 0.3 eV on average."}, "notes": ["The least direct gap is taken within one spin.", "With americium this gap may depend on the code: in our one test, of its diiodide, VASP's was 0.4 eV narrower than our DFT code's.", "HSE06 with spin–orbit coupling isn't set up here for magnets.", "Spin–orbit coupling, which is left out, splits a partly filled f shell, and may change this gap markedly.", "Coordinates of k are in the reciprocal axes of the conventional cell.", "The remaining notes are on the crystal's structure and ground state.", "Nearly all the compounds of Am from which the hull is built are copies of like elements' compounds, so a missing competing phase is likelier than usual.", "A partly filled 5f shell has several states in r²SCAN, and a calculation can end in one that is up to 0.1 eV per atom above the lowest, with another gap and another ranking of the magnetic orders. In our tests against measurement, r²SCAN bound trivalent americium too weakly, by about 0.8 eV for each Am atom, and tetravalent by 0.4. So it can make americium divalent where it really isn't.", "The ground state's moments on americium are the spins alone, without the orbital moments that spin–orbit coupling brings. In trivalent americium, the usual kind, the orbital moment cancels the spin, so americium may really have no moment.", "r²SCAN puts the filled 5f levels of americium too high and the empty ones too low, which can close a gap, and then makes its magnetic order unreliable.", "Without a U, r²SCAN can turn an insulating oxide or halide with moments into a metal.", "r²SCAN can give a metal moments that are too large, or that the real one lacks, and can choose the wrong order."], "caution": "Some of these results are doubtful; see the notes after them.", "structure": {"cell": {"a": 9.981, "c": 9.629}, "sites": [["Am", "18f", 0.0485, 0.2573, 0.653], ["Mo", "3a", 0, 0, 0], ["O", "18f", 0.0339, 0.2259, 0.4015], ["O", "18f", 0.0409, 0.1835, 0.8923]], "relaxed_in": "r²SCAN", "starting_structure": "a guess, made by putting other elements into another crystal's structure, with its cell estimated from like compounds, by learned potentials and a fit to DFT's volumes"}, "values": {"band_gap_eV": 1.08, "gap_type": "indirect", "valence_top_at": "Γ", "conduction_bottom_at": "zone-boundary point k = (0.5, 0.5, 0)", "least_direct_gap_eV": 1.19, "least_direct_gap_at": "Γ", "band_gap_with_spin_orbit_eV": null}, "ground_state": {"method": "r²SCAN", "program": "our DFT code", "energy_above_hull_meV_per_atom": 0, "band_gap_eV": 0.0, "band_gap_with_spin_orbit_eV": 0.0, "magnetic_order": "ferromagnetic"}, "notes_on_the_results": {"notes": ["Both edges belong to the majority spin.", "HSE06 can hold up moments and open a false gap in a compound of a 4d or 5d metal that is really a metal, as many ruthenates and molybdates are.", "The structure was relaxed as a metal's, since r²SCAN leaves it no gap.", "The remaining notes are on the crystal's structure and ground state.", "The gap depends on the magnetic order: on the k-points of the final runs in r²SCAN, an order with opposed spins at +18.6 meV per Am has a gap of about 0.4 eV, where the given order has none.", "Spin–orbit coupling takes the ground state's density of states at the Fermi level from 0.08 to 0.16 per eV per atom."]}, "run_times": {"this_property": ["Our DFT code, HSE06 single point with band energies (19 atoms, 4×4×4 k-mesh, bands at 3 k-points, spin-polarised): 9.4 min on 16 vCPUs (Intel Xeon).", "Our DFT code, HSE06 single point with band energies (19 atoms, 4×4×4 k-mesh, bands at 3 k-points, spin-polarised): 6.0 min on 32 vCPUs (Intel Xeon).", "Our DFT code, PBEsol+U single point, 2 runs (19 atoms, 3×3×3 k-mesh, spin-polarised): 29 to 34 s each on 4 vCPUs (Intel Xeon).", "Our DFT code, PBEsol+U search for the lowest filling of the orbitals (19 atoms, 3×3×3 k-mesh, spin-polarised, light settings): 4.0 min on 4 vCPUs (Intel Xeon).", "Together these used 6.0 vCPU-hours."]}}